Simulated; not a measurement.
{"formula": "SrAlO(BO3)", "space_group": "Pccn", "property": "electric field gradients and quadrupole couplings", "method": {"name": "r²SCAN", "program": "dft", "known_error": "In our tests on 74 crystals, 83 quadrupole couplings of various elements lay typically 10% from the measured ones, and within 25% four times in five, though small ones can be far off."}, "notes": ["The gradients are for atoms at rest. Vzz is the tensor's principal value of largest size. A coupling is the size of eQVzz/h, for the isotope's tabulated quadrupole moment Q (Stone, IAEA, INDC(NDS)-0833, 2021). A site's number counts its element's sites in the structure's order.", "The remaining notes are on the crystal's structure and ground state.", "A crystal with this formula and space group has been made, but this one began from another, predicted structure, and needn't have the same arrangement of atoms.", "The gap in r²SCAN is typically 20 to 30% too narrow, by our tests."], "caution": "Some of these results are doubtful; see the notes after them.", "structure": {"cell": {"a": 8.871, "b": 15.18, "c": 5.716}, "sites": [["Sr", "8e", 0.1148, 0.1483, 0.1064], ["Al", "8e", 0.2411, 0.551, 0.1368], ["B", "8e", 0.0223, 0.6419, 0.8777], ["O", "8e", 0.0787, 0.6154, 0.0925], ["O", "8e", 0.1003, 0.6207, 0.6754], ["O", "8e", 0.1096, 0.1875, 0.635], ["O", "8e", 0.2274, 0.0137, 0.8883]], "relaxed_in": "r²SCAN", "starting_structure": "a calculated one from the Open Quantum Materials Database"}, "values": {"sites": {"Sr": {"Vzz_1e21_V_per_m2": 4.32, "asymmetry": 0.84, "isotope": "87Sr", "quadrupole_coupling_size_MHz": 31.8, "highest_NQR_line_MHz": 4.99}, "Al": {"Vzz_1e21_V_per_m2": -1.13, "asymmetry": 0.63, "Vzz_axis": "at 34° to its shortest bond (to O)", "isotope": "27Al", "quadrupole_coupling_size_MHz": 4.0, "highest_NQR_line_MHz": 1.13}, "B": {"Vzz_1e21_V_per_m2": 2.6, "asymmetry": 0.26, "isotope": "11B", "quadrupole_coupling_size_MHz": 2.55, "highest_NQR_line_MHz": 1.29}, "O1": {"Vzz_1e21_V_per_m2": 6.39, "asymmetry": 0.38, "isotope": "17O", "quadrupole_coupling_size_MHz": 3.96, "highest_NQR_line_MHz": 1.15}, "O2": {"Vzz_1e21_V_per_m2": 6.51, "asymmetry": 0.4, "isotope": "17O", "quadrupole_coupling_size_MHz": 4.03, "highest_NQR_line_MHz": 1.17}, "O3": {"Vzz_1e21_V_per_m2": 4.77, "asymmetry": 0.98, "isotope": "17O", "quadrupole_coupling_size_MHz": 2.95, "highest_NQR_line_MHz": 0.784}, "O4": {"Vzz_1e21_V_per_m2": -2.98, "asymmetry": 0.53, "isotope": "17O", "quadrupole_coupling_size_MHz": 1.85, "highest_NQR_line_MHz": 0.528}}}, "ground_state": {"method": "r²SCAN", "program": "dft", "energy_above_hull_meV_per_atom": 1, "magnetic_order": "none"}, "notes_on_the_results": {"notes": ["By Löwdin's projections, Al's p orbital along the axis of Vzz holds 0.37 electrons, and the two across it 0.40 each on average. These counts move charge from anions to cations, so they compare only between sites with like neighbours, and to about 0.03 electron. In our tests an imbalance of under 0.2 electron followed the gradient poorly.", "Where the asymmetry is near 1, Vzz's sign and axis say little."]}, "run_times": {"this_property": ["r²SCAN single point with electric field gradients (56 atoms, 60 k-points): 18 s on 16 vCPUs (AMD EPYC).", "r²SCAN single point (56 atoms, 60 k-points): 30 s on 16 vCPUs (AMD EPYC).", "Together these used 13 vCPU-minutes."]}}